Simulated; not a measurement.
{"formula": "LiInTe2", "space_group": "I-42d", "property": "relaxed structure and ground state", "method": {"name": "rVV10", "program": "VASP 6.6.1", "in_general": "The crystal is relaxed with density functional theory in VASP, a plane-wave PAW code, using rVV10, a nonlocal van der Waals functional, with spin. DFT starts from a learned potential's guess (PET-MAD or PET-OMat) where that lies near the starting structure, and from the starting structure too where the guess goes far. A few collinear magnetic orders are tried wherever a moment survives, and the relaxation keeps the starting symmetry unless such an order lowers it. All this is at 0 K, for perfectly ordered crystals, without zero-point energy, spin–orbit coupling or a Hubbard U. VASP gives the energies, forces and stresses, and our own optimiser moves the atoms and the cell, with the stress corrected for the finite cutoff.", "caveats": ["Spin–orbit coupling, which is left out, may narrow this gap. In our tests on 257 tellurides, pooled over methods from PBE and r²SCAN to hybrids and G₀W₀, it took 0.2 eV off the gap in the median, and up to 0.6."]}, "values": {"volume_Å3_per_atom": 34.18, "density_g_per_cm3": 4.58, "formation_energy_eV_per_atom": -0.598, "band_gap_eV": 1.18, "least_direct_gap_eV": 1.18, "magnetic_order": "none"}, "structure": {"cell": {"a": 6.514, "c": 12.887}, "sites": [["Li", "4a", 0, 0, 0], ["In", "4b", 0, 0, 0.5], ["Te", "8d", 0.2377, 0.25, 0.125]], "relaxed_in": "rVV10", "starting_structure": "a calculated one from the Materials Project", "before_relaxation": {"space_group": "I-42d", "cell": {"a": 6.487, "c": 12.648}, "sites": [["Li", "4a", 0, 0, 0], ["In", "4b", 0, 0, 0.5], ["Te", "8d", 0.2435, 0.25, 0.125]]}}, "notes_on_the_results": {"notes": ["Relaxed LiInTe₂: space group I-42d, 8 atoms in the primitive cell, 34.18 Å³ per atom, 4.58 g/cm³", "Neighbours: Li has 4 Te at 2.76 Å [LiTe₄ tetrahedron]. In has 4 Te at 2.86 Å [InTe₄ tetrahedron]. Te has 2 Li at 2.76 Å and 2 In at 2.86 Å.", "Formation energy: −0.598 eV per atom, from bcc Li (space group Im-3m), fcc In (space group Fm-3m, not its usual form) and trigonal Te (space group P3_121).", "Magnetism: no moments survive from a start with parallel spins.", "Band gap (rVV10): 1.18 eV, direct, at Γ. Spin–orbit coupling, which is left out, may narrow this gap. In our tests on 257 tellurides, pooled over methods from PBE and r²SCAN to hybrids and G₀W₀, it took 0.2 eV off the gap in the median, and up to 0.6."]}, "run_times": {"this_calculation": ["VASP, rVV10 single point, 2 runs (8 atoms): 30 s (16 k-points, spin-polarised, light settings) and 35 s (75 k-points) on 16 vCPUs (Intel Xeon).", "The learned potential PET-OMat, finite-difference Hessian to precondition DFT's relaxation (8 atoms): 7 s on 4 vCPUs (Intel Xeon).", "VASP, rVV10 relaxation (8 atoms, 16 k-points, 3 steps): 87 s on 16 vCPUs (Intel Xeon).", "VASP, rVV10 single point with band energies (8 atoms, 32 k-points, bands at 42 k-points): 61 s on 16 vCPUs (Intel Xeon).", "Together these used 57 vCPU-minutes."]}}